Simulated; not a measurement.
{"formula": "MnInAlS4", "space_group": "Imma", "property": "altermagnetism and spin splitting", "method": {"name": "r²SCAN", "program": "dft", "known_error": "Its classing of a given order agreed with a second analysis for all 137 antiferromagnets in our tests, so it is as sure as the calculated order and structure."}, "notes": ["These values belong to the calculated collinear order, which may well not be the real one, and another order would have others.", "The remaining notes are on the crystal's structure and ground state.", "r²SCAN can choose the wrong magnetic order, or give one to a crystal that really has none."], "caution": "The crystal's structure or ground state is in some doubt; see the notes after the results.", "structure": {"cell": {"a": 7.319, "b": 7.459, "c": 10.426}, "sites": [["Mn", "4c", 0.25, 0.25, 0.25], ["In", "4a", 0, 0, 0], ["Al", "4e", 0, 0.25, 0.6336], ["S", "8h", 0, 0.0079, 0.2498], ["S", "8i", 0.2487, 0.25, 0.4962]], "relaxed_in": "r²SCAN", "starting_structure": "a calculated one from the Alexandria database"}, "values": {"is_altermagnet": false, "largest_spin_moment_within_a_sphere_μB": 4.34, "best_other_order_less_best_altermagnet_meV_per_magnetic_atom": -8.6}, "ground_state": {"method": "r²SCAN", "program": "dft", "energy_above_hull_meV_per_atom": 51, "magnetic_order": "antiferromagnetic"}, "notes_on_the_results": {"notes": ["In the calculated order, spins are opposed in all of the Mn–Mn pairs at 3.66 Å. The real crystal's pattern can be another.", "It isn't an altermagnet, since a translation takes one spin's atoms to the other's, which makes the two spins' bands the same at every k-point. Of the orders that were searched, the best altermagnet lies 8.6 meV per Mn higher. That compares the best order of each sort on the structure and k-points of the search's rougher runs, and so leaves out what each gains by relaxing.", "The remaining notes are on the crystal's structure and ground state.", "Without a U, the gap in r²SCAN of a compound with moments on an open d shell can be several times too narrow."]}}